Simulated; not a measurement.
{"formula": "LaVI5O16", "space_group": "P2_1/c", "property": "the gap and the moments in a hybrid functional", "method": {"name": "a hybrid functional, starting from the crystal as relaxed in r²SCAN", "program": "dft", "settings": {"hybrid": "r2SCANh"}, "run_in": "r²SCANh", "as_run": ["The DFT code calculated the crystal as relaxed in r²SCAN, with no atom moved and in its magnetic order, in r²SCANh, which has 10% exact exchange at every range, with the rest of exchange and correlation from r²SCAN."], "in_general": "Bands and any moments are made self-consistent in the hybrid from the ground state's magnetic order, with atoms held and without spin–orbit coupling. The less a crystal screens, the more exact exchange it needs. In our tests against 125 nonmagnetic solids' measured gaps, HSE06 was mostly nearer where PBE0 gave under 5 eV, which averaged 0.5 too wide. PBE0 was nearer above. Beyond 6.5 eV both fell short. The DFT code gives the levels and the moments, and our own scripts find the band edges among them."}, "notes": ["The DFT code calculated the crystal as relaxed in r²SCAN, with no atom moved and in its magnetic order, in r²SCANh, which has 10% exact exchange at every range, with the rest of exchange and correlation from r²SCAN."], "structure": {"cell": {"a": 7.521, "b": 18.117, "c": 12.679, "beta": 124.25}, "sites": [["La", "4e", 0.0128, 0.2343, 0.2591], ["V", "4e", 0.4965, 0.5009, 0.7688], ["I", "4e", 0.0238, 0.5052, 0.2424], ["I", "4e", 0.1272, 0.6296, 0.5519], ["I", "4e", 0.3176, 0.3254, 0.1004], ["I", "4e", 0.345, 0.6634, 0.0675], ["I", "4e", 0.4631, 0.1235, 0.065], ["O", "4e", 0.0004, 0.0945, 0.2038], ["O", "4e", 0.0511, 0.1763, 0.4525], ["O", "4e", 0.1004, 0.0511, 0.8786], ["O", "4e", 0.1752, 0.6598, 0.8957], ["O", "4e", 0.2044, 0.6977, 0.4786], ["O", "4e", 0.2142, 0.6819, 0.6938], ["O", "4e", 0.2544, 0.194, 0.978], ["O", "4e", 0.2685, 0.2204, 0.7082], ["O", "4e", 0.2876, 0.0774, 0.6296], ["O", "4e", 0.3082, 0.5227, 0.2967], ["O", "4e", 0.319, 0.5639, 0.0853], ["O", "4e", 0.3134, 0.5158, 0.7976], ["O", "4e", 0.3525, 0.0879, 0.1526], ["O", "4e", 0.347, 0.686, 0.3112], ["O", "4e", 0.3636, 0.5709, 0.6148], ["O", "4e", 0.3943, 0.1673, 0.41]], "relaxed_in": "r²SCAN", "starting_structure": "a measured one from the Crystallography Open Database"}, "values": {"band_gap_by_r²SCANh_in_eV": 2.89}, "notes_on_the_results": {"notes": ["Band gap (r²SCANh): 2.89 eV, indirect, from the zone-boundary point k = (0.5, 0, −0.5) to the zone-boundary point k = (0.5, 0, 0). At their nearest, the two edges' k-points lie 0.30 Å⁻¹ apart. Both edges belong to the majority spin. The least direct gap within one spin is 2.91 eV, at the zone-boundary point k = (0.5, 0, 0). r²SCAN's own gap is 1.56 eV, and its least direct gap within one spin is 1.57 eV. Here k is in the reciprocal axes of the conventional cell.", "Moments in r²SCANh: V 0.73 (0.70 before) μB, with a net moment of 1.00 μB per formula unit."]}, "run_times": {"this_calculation": ["r²SCANh single point with band energies (92 atoms, 4 k-points, bands at 1 k-point, spin-polarised): 5.8 min on 32 vCPUs (Intel Xeon)."]}}